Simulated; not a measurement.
{"formula": "CaIr2Ge2", "space_group": "I4/mmm", "property": "band gap", "method": {"name": "HSE06, without phonons or spin–orbit coupling", "program": "dft", "known_error": "In our tests HSE06 closed several narrow gaps, of up to 0.3 eV, and an optical one of 0.75 eV. A zero can also be false where the real crystal has a lower symmetry."}, "values": {"band_gap_eV": 0.0, "band_gap_with_spin_orbit_eV": null}, "structure": {"cell": {"a": 4.16, "c": 10.357}, "sites": [["Ca", "2a", 0, 0, 0], ["Ir", "4d", 0, 0.5, 0.25], ["Ge", "4e", 0, 0, 0.375]], "relaxed_in": "r²SCAN", "starting_structure": "a calculated one from the Materials Project"}, "ground_state": {"method": "r²SCAN", "program": "dft", "energy_above_hull_meV_per_atom": 0, "band_gap_eV": 0.0, "band_gap_with_spin_orbit_eV": 0.0, "magnetic_order": "none"}, "notes_on_the_results": {"notes": ["HSE06 with spin–orbit coupling wasn't run, since so plain a metal would have no gap with it either."]}, "run_times": {"this_property": ["HSE06 single point with band energies (5 atoms, 243 k-points, bands at 7 k-points): 41 s on 16 vCPUs (AMD EPYC)."]}}